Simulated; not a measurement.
{"reaction": "Sn(OiPr)2 → Sn(OH)(OiPr) + propene", "what": "Loss of an alkene from OiPr in diisopropoxotin, in the gas", "ligands": {"OiPr": "isopropoxo", "OH": "hydroxo"}, "about": "Each species is calculated as one uncharged molecule in vacuum, in its lowest form found, whatever its form in a real solid, liquid or vapour. Molecules are chosen to fill series, and some have never been made.", "series": ["Loss of an alkene from OiPr in M(OiPr)2, in the gas", "Loss of an alkene from X in SnX2, in the gas"], "method": {"program": "The DFT code, in Gaussian basis sets, with all electrons and scalar relativity (X2C).", "structures": "Shapes, conformers and spins were searched with the learned potential OrbMol-v2. The lowest few of each spin were then relaxed in PBE0-D3(BJ), which also gave the harmonic vibrations. That used x2c-TZVPPall on C and H, and the energies' basis on other atoms.", "energies": "Single points on those structures, each with a search for lower electronic states, in x2c-TZVPPall (quadruple zeta from K on) with added diffuse functions, and with no counterpoise correction. Open shells are unrestricted, and so is a singlet where that lowers it. Each species has the spin that is lowest in ωB97M-V, which is the main method. ωB97M(2) is a double hybrid.", "CCSD(T)": "On restricted Hartree–Fock orbitals, in x2c-TZVPPall, plus MP2's change on going to x2c-QZVPPall with added diffuse functions. Hf to Hg instead have cc-pwCVTZ-PP and cc-pwCVQZ-PP, with core potentials. The valence is correlated, with any shells just under it, and the rest is frozen. It isn't extrapolated to a complete basis.", "thermal_terms": "An ideal gas at 1 bar, of rigid rotors with PBE0-D3(BJ)'s unscaled harmonic vibrations. The entropy of modes under about 100 cm⁻¹ is damped by Grimme's formula. Only one conformer counts, so entropies and free energies of floppy molecules are rough. All the methods share these terms, and the spin–orbit shift.", "charges_and_bond_orders": "Intrinsic charges and spin populations come from the DFT code's own form of intrinsic atomic orbitals, and bond orders are Wiberg–Mayer indices in similar orbitals.", "spin_orbit_coupling": "Its shift is that of self-consistent two-component PBE0, in a triple-zeta basis with spin–orbit core potentials on heavy atoms. A light degenerate radical has its first-order lowering instead, and a free F, Cl or Br atom has its hydride's shift plus that lowering (an atom's from the DFT code's built-in PBE atom)."}, "check_against_measurements": "This kind of step is unchecked, as the check had no such case. On 16 measured enthalpies of reductive elimination (of H2, CH4, SiH4 or a halogen, mostly from groups 13 and 14), ωB97M-V is off by a mean of 11 kJ/mol (3.7%), and passes the marks that were set beforehand.", "check_of_the_search": "Of 139 random reactions that were searched again, with 2.5 times the effort and other random starts, 0 of 263 species and 2 of 32 saddles came out over 4 kJ/mol lower. The largest fall in a barrier was 41 kJ/mol (13%). The reaction enthalpies moved by a mean of 0.1 kJ/mol (0.04%). That leaves out 1 whose repeat hadn't ended.", "products_less_reactants": {"enthalpy_at_298_K_kJ_per_mol": {"ωB97M-V": 58.6, "PBE0-D3(BJ)": 67.2, "r²SCAN-D4": 63.4, "ωB97M(2)": 62.1, "CCSD(T)": 58.2}, "agreement": "The 5 values agree on its sign. They span 9 kJ/mol, or 15% of ωB97M-V's.", "its_parts_kJ_per_mol": {"ωB97M-V electronic energy": 69.1, "spin–orbit shift": 0.0, "PBE0-D3(BJ) zero-point energy": -12.5, "heating to 298 K": 1.9}, "PBE0-D3(BJ)_entropy_at_298_K_J_per_mol_K": 176, "ωB97M-V_Gibbs_energy_at_1_bar_kJ_per_mol": {"298 K": 6, "500 K": -32, "700 K": -70}, "D3(BJ)_dispersion's_part_of_PBE0's_value_kJ_per_mol": 12.3}, "barrier": {"path": "One step, in the reactant's spin, in which a hydrogen moves from the alkyl group's second carbon to the ligand's donor atom, whose bond to that group breaks. No other mechanism was searched, and one may be faster.", "search": "It's the lowest found in 40 tries with the learned potential OrbMol-v2, refined in PBE0-D3(BJ). Only the potential's own saddle, which lies close by, was followed downhill to both sides.", "check_against_measurements": "This kind of step is unchecked, as the check had no such case. A check on 9 measured activation energies (of β-hydride elimination from alkyls of B, Al and Ga, and of the decay of SiH4, Si2H6 and GeH4) missed its marks, as only 5 gave a saddle in PBE0. With ωB97M-V added for such saddles, 9 of the same cases give one, and ωB97M-V is off by a mean of 10 kJ/mol (6.3%), and most on Si2H6, whose saddle lies under its products. Its changes between like molecules are 83% off, and too few are clear for a verdict.", "from_the_separate_reactants_to_the_saddle_without_tunnelling": {"enthalpy_at_298_K_kJ_per_mol": {"ωB97M-V": 255.3, "PBE0-D3(BJ)": 247.9, "r²SCAN-D4": 233.1, "ωB97M(2)": 254.4, "CCSD(T)": 257.7}, "agreement": "The 5 values agree on its sign. They span 25 kJ/mol, or 10% of ωB97M-V's.", "its_parts_kJ_per_mol": {"ωB97M-V electronic energy": 276.4, "spin–orbit shift": -0.1, "PBE0-D3(BJ) zero-point energy": -22.0, "heating to 298 K": 1.0}, "PBE0-D3(BJ)_entropy_at_298_K_J_per_mol_K": 14, "ωB97M-V_Gibbs_energy_at_1_bar_kJ_per_mol": {"298 K": 251, "500 K": 249, "700 K": 246}, "D3(BJ)_dispersion's_part_of_PBE0's_value_kJ_per_mol": -0.2}, "saddle_in_PBE0-D3(BJ)": {"imaginary_wavenumber_cm⁻¹": 1872, "breaking": [{"bond": "C–H", "length_Å": 1.375, "order": 0.41}, {"bond": "O–C", "length_Å": 1.945, "order": 0.42}], "forming": [{"bond": "O–H", "length_Å": 1.263, "order": 0.38}], "moving_hydrogen's_intrinsic_charge_e": 0.34, "centre's_intrinsic_charge_e": 0.9, "atoms_Å": "Sn 0.000 0.000 0.000; C 3.241 1.963 1.228; C 1.873 1.575 1.758; C 1.847 1.538 3.275; O 1.519 0.307 1.258; H 3.981 1.221 1.538; H 3.234 2.000 0.137; H 3.550 2.940 1.605; H 1.150 2.339 1.423; H 0.853 1.267 3.635; H 2.116 2.509 3.699; H 2.556 0.792 3.639; C 1.664 -3.241 1.893; C 1.899 -3.034 0.444; C 1.542 -3.983 -0.536; O 0.374 -1.925 -0.036; H 2.506 -3.820 2.290; H 0.753 -3.815 2.062; H 1.613 -2.295 2.428; H 2.631 -2.274 0.193; H 0.571 -3.015 -0.644; H 1.111 -4.921 -0.202; H 2.108 -4.011 -1.459"}}, "rates": {"method": "Transition-state theory for this one path, with no tunnelling or recrossing. It's capped where the step or its reverse would outrun the collisions of hard spheres 5 Å across. It's the forward rate alone, in the high-pressure limit, so a small molecule at a reactor's pressure can be far slower, and a surface far faster. The rates aren't checked against measurements, and an error of 10 kJ/mol changes one 8-fold at 300 °C. The methods share their entropies, whose error can be tenfold too, and isn't in the spread.", "200 °C": {"log10_of_the_rate_per_s": {"ωB97M-V": -14.5, "PBE0-D3(BJ)": -13.7, "r²SCAN-D4": -12.0, "ωB97M(2)": -14.4, "CCSD(T)": -14.8}, "spread_across_methods_in_powers_of_ten": 2.7, "in_ωB97M-V": {"set_by": "the saddle", "ΔH_kJ_per_mol": 256, "log10_of_the_prefactor_of_exp(−ΔH/RT)_per_s": 13.8}}, "300 °C": {"log10_of_the_rate_per_s": {"ωB97M-V": -9.5, "PBE0-D3(BJ)": -8.8, "r²SCAN-D4": -7.5, "ωB97M(2)": -9.4, "CCSD(T)": -9.7}, "spread_across_methods_in_powers_of_ten": 2.2, "in_ωB97M-V": {"set_by": "the saddle", "ΔH_kJ_per_mol": 257, "log10_of_the_prefactor_of_exp(−ΔH/RT)_per_s": 13.9}}, "400 °C": {"log10_of_the_rate_per_s": {"ωB97M-V": -5.9, "PBE0-D3(BJ)": -5.4, "r²SCAN-D4": -4.2, "ωB97M(2)": -5.9, "CCSD(T)": -6.1}, "spread_across_methods_in_powers_of_ten": 1.9, "in_ωB97M-V": {"set_by": "the saddle", "ΔH_kJ_per_mol": 257, "log10_of_the_prefactor_of_exp(−ΔH/RT)_per_s": 14.0}}}, "species": [{"species": "Sn(OiPr)2", "name": "diisopropoxotin", "formula": "C6H14O2Sn", "spin": "singlet", "spins_tried": ["singlet", "triplet"], "starts_relaxed": {"by the learned potential": 38, "by DFT, until clearly higher": 6}, "in_PBE0-D3(BJ)": {"bonds_to_the_centre": [{"ligand": "OiPr", "count": 1, "distances_Å": {"Sn–O": 1.986}, "bond_order": 0.81, "relaxed_force_constant_N_per_m": 282, "ligand's_intrinsic_charge_e": -0.48}, {"ligand": "OiPr", "count": 1, "distances_Å": {"Sn–O": 1.965}, "bond_order": 0.88, "relaxed_force_constant_N_per_m": 305, "ligand's_intrinsic_charge_e": -0.46}], "angles_degrees": {"O–Sn–O": [94]}, "centre's_charge_e": {"intrinsic": 0.94, "Bader": 1.3}, "dipole_moment_D": 1.75, "highest_filled_level_eV": -7.19, "orbital_gap_eV": 5.26, "zero_point_energy_kJ_per_mol": 512.3, "entropy_at_298_K_J_per_mol_K": 477, "strongest_harmonic_infrared_bands_[cm⁻¹,km/mol]": [[1002, 161], [1014, 92], [1151, 185], [1161, 116], [3128, 149]], "atoms_Å": "Sn 0.000 0.000 0.000; C 3.517 1.953 -0.086; C 2.357 1.687 0.855; C 2.777 1.789 2.309; O 1.849 0.395 0.609; H 4.299 1.207 0.071; H 3.190 1.888 -1.126; H 3.941 2.945 0.082; H 1.582 2.450 0.668; H 1.926 1.606 2.969; H 3.182 2.778 2.534; H 3.542 1.041 2.527; C 1.029 -4.049 0.764; C 1.440 -2.668 0.295; C 2.361 -2.726 -0.909; O 0.263 -1.947 -0.031; H 1.904 -4.638 1.050; H 0.501 -4.575 -0.035; H 0.363 -3.978 1.624; H 1.971 -2.156 1.107; H 1.848 -3.194 -1.752; H 3.259 -3.306 -0.684; H 2.672 -1.720 -1.198"}}, {"species": "Sn(OH)(OiPr)", "name": "hydroxo(isopropoxo)tin", "formula": "C3H8O2Sn", "spin": "singlet", "spins_tried": ["singlet", "triplet"], "starts_relaxed": {"by the learned potential": 38, "by DFT, until clearly higher": 4}, "in_PBE0-D3(BJ)": {"bonds_to_the_centre": [{"ligand": "OH", "count": 1, "distances_Å": {"Sn–O": 1.971}, "bond_order": 0.88, "relaxed_force_constant_N_per_m": 311, "ligand's_intrinsic_charge_e": -0.49}, {"ligand": "OiPr", "count": 1, "distances_Å": {"Sn–O": 1.983}, "bond_order": 0.82, "relaxed_force_constant_N_per_m": 292, "ligand's_intrinsic_charge_e": -0.49}], "angles_degrees": {"O–Sn–O": [92]}, "centre's_charge_e": {"intrinsic": 0.97, "Bader": 1.31}, "dipole_moment_D": 2.21, "highest_filled_level_eV": -7.31, "orbital_gap_eV": 5.31, "zero_point_energy_kJ_per_mol": 290.5, "entropy_at_298_K_J_per_mol_K": 389, "strongest_harmonic_infrared_bands_[cm⁻¹,km/mol]": [[444, 101], [602, 114], [1013, 116], [1160, 142], [3128, 104]], "atoms_Å": "Sn 0.000 0.000 0.000; O -1.758 0.655 0.603; H -2.468 0.365 0.022; C -0.539 -3.118 -2.494; C -0.063 -1.678 -2.515; C -0.240 -1.045 -3.882; O -0.790 -0.934 -1.561; H 0.003 -3.722 -3.224; H -1.604 -3.160 -2.729; H -0.392 -3.557 -1.506; H 1.013 -1.670 -2.270; H -1.298 -1.036 -4.152; H 0.310 -1.600 -4.646; H 0.119 -0.015 -3.879"}}, {"species": "propene", "name": "propene", "formula": "C3H6", "smiles": "C=CC", "spin": "singlet"}], "run_times": ["search over shapes, conformers and spins, with the learned potential OrbMol-v2, 3 runs (9 to 23 atoms): 18 to 188 s each on 4 vCPUs (AMD EPYC).", "PBE0-D3(BJ) relaxations and vibrations, in the DFT code, 2 runs (14 to 23 atoms): 217 to 715 s each on 8 vCPUs (AMD EPYC).", "single points in four functionals, with PBE0's charges and bond orders, in the DFT code, 3 runs (14 to 23 atoms): 78 to 184 s each on 8 vCPUs (AMD EPYC).", "PBE0-D3(BJ) relaxations and vibrations, in the DFT code (9 atoms): 12 s on 4 vCPUs (AMD EPYC).", "single points in four functionals, with PBE0's charges and bond orders, in the DFT code (9 atoms): 27 s on 4 vCPUs (AMD EPYC).", "PBE0 single points without and with spin–orbit coupling, in the DFT code, 2 runs (23 atoms): 17 to 23 s each on 8 vCPUs (AMD EPYC).", "CCSD(T) in a triple-zeta basis, and MP2 in a quadruple-zeta one, in the DFT code, 2 runs (23 atoms): 23 to 29 s each on one H100.", "PBE0 single points without and with spin–orbit coupling, in the DFT code, 2 runs (9 to 14 atoms): 4 to 13 s each on 4 vCPUs (AMD EPYC).", "CCSD(T) in a triple-zeta basis, and MP2 in a quadruple-zeta one, in the DFT code (14 atoms): 97 s on 16 vCPUs (AMD EPYC).", "CCSD(T) in a triple-zeta basis, and MP2 in a quadruple-zeta one, in the DFT code (9 atoms): 7 s on 8 vCPUs (AMD EPYC).", "search for the saddle point, with the learned potential OrbMol-v2 (23 atoms): 738 s on 4 vCPUs (AMD EPYC).", "PBE0-D3(BJ) saddle search and vibrations, in the DFT code (23 atoms): 185 s on 8 vCPUs (AMD EPYC)."]}